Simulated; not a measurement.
{"formula": "MgInVS4", "space_group": "Imma", "property": "refractive index and optical absorption", "method": {"name": "r²SCAN by independent particles, moved to HSE06's gap, without excitons, local fields, phonons or spin–orbit coupling", "program": "dft", "known_error": "We have no test on magnets, and in our tests on 54 other crystals with direct gaps over 1.2 eV, it missed the refractive index measured below the gap by 3% on average."}, "notes": ["Spin–orbit coupling, which is left out, may change the gap and this spectrum.", "HSE06 can open a false gap in a magnetic chalcogenide, pnictide or intermetallic compound of V, Cr, Fe, Co or Ni that is really a metal, or make a real gap far too wide: in one of our tests three times the measured one.", "The onsets share the error of HSE06's gap. In our tests on 44 magnetic insulators of 3d metals, HSE06 missed the measured gap, mostly an edge of absorption, by 0.7 eV on average, and was usually too wide.", "The remaining notes are on the crystal's structure and ground state.", "r²SCAN can choose the wrong magnetic order, or give one to a crystal that really has none."], "caution": "Some of these results are doubtful; see the notes after them.", "values": {"refractive_index_at_long_wavelengths": 2.47, "electronic_permittivity": 6.09, "refractive_index_at_589_nm": 2.86, "refractive_index_at_589_nm_by_polarisation": {"along a": 3.3, "along b": 2.64, "along c": 2.65}, "birefringence_at_long_wavelengths": 0.212, "birefringence_at_589_nm": 0.765, "abbe_number": null, "onset_of_direct_absorption_at_1_per_μm_eV": 1.99, "onset_above_band_gap_eV": 0.24, "onset_of_direct_absorption_at_10_per_μm_eV": 2.21, "direct_absorption_at_589_nm_per_μm": 6.7, "efficiency_of_an_ideal_solar_cell_0.5_μm_thick_by_direct_absorption_percent": 21.5}, "structure": {"cell": {"a": 7.277, "b": 7.46, "c": 10.784}, "sites": [["Mg", "4e", 0, 0.25, 0.6242], ["In", "4a", 0, 0, 0], ["V", "4c", 0.25, 0.25, 0.25], ["S", "8h", 0, 0.024, 0.246], ["S", "8i", 0.2435, 0.25, 0.0197]], "relaxed_in": "r²SCAN", "starting_structure": "a calculated one from the Alexandria database"}, "ground_state": {"method": "r²SCAN", "program": "dft", "energy_above_hull_meV_per_atom": 50, "magnetic_order": "antiferromagnetic"}, "notes_on_the_results": {"notes": ["Every transition is moved up by 1.39 eV, which makes the least direct gap 1.75 eV, as in HSE06. That is also its band gap.", "The transition across r²SCAN's least direct gap is forbidden or nearly so: its Kane energy 2|p|²/m is under 0.01 eV. The first transition at that point whose mean Kane energy is 1 eV or more lies 2.84 eV higher.", "Some polarisation reaches 1 per μm at 1.97 eV, and at 2.22 eV all of them do, a spread of 0.26 eV. By axis, it is first reached at 1.97 eV along a, 2.12 eV along b and 2.06 eV along c.", "Up to 9 eV, the mean ε₂, smoothed by 0.1 eV, has peaks of 2.9 at 2.3 eV, 8.1 at 6.6 eV and 8.3 at 7.8 eV.", "Light of 589 nm lies above the direct gap, so the index there is the real part of a complex one, which we haven't tested and which can change fast with the wavelength. The mean index doesn't rise from 656 nm to 486, where it is 2.75 and 2.60, so it has no Abbe number.", "The mean indices, the absorption, its onsets and the efficiency are from n and k averaged over the three principal polarisations, whose permittivities are the eigenvalues of the complex tensor. The electronic permittivity is the mean of those eigenvalues in the static limit, and so needn't be the mean index squared. At 589 nm the three polarisations have indices of 2.53, 2.76 and 3.30, and coefficients 4πk/λ of 0.47, 1.8 and 18 per μm. The calculated state has less symmetry than the space group, so the principal polarisations aren't those that the space group singles out, and this spectrum is that of one domain. The onsets that are given for single polarisations are for linear ones, which needn't be these. Where the polarisations differ much, a real film or powder can be far from their mean, depending on its grains' size and orientation.", "Sunlight (AM1.5G) offers 21.1 mA/cm² above the band gap of 1.75 eV, of which a film 500 nm thick on a mirror, with no reflection at its front, absorbs 16.2. With only the radiative loss of a perfect absorber with that gap, a film's efficiency would be 21.5%. That is as uncertain as the absorption near the edge.", "The shift exceeds the gap that it corrects, so the strength of the absorption near the edge is uncertain. Where that absorption is strong, the index is uncertain too, even at long wavelengths. In a magnet one shift for all transitions is crude, and those within an ion's own shell, which colour many such crystals, are missing. Its magnetic order, with its orbitals, has less symmetry than the given structure, and so adds to any difference between polarisations. Domains, or warmth, would average that part out.", "The order of its spins splits polarisations that the given structure makes alike, so the spread of the onsets is unsure, and the birefringence may owe something to that order.", "The remaining notes are on the crystal's structure and ground state.", "The crystal's relaxation began in space group Imm2 with 14 atoms in the primitive cell, and ended within 0.03 Å of the higher symmetry of space group Imma.", "In its magnetic order, a distortion strains the crystal by up to 0.4% and shifts atoms by up to 0.02 Å, which is averaged out in the structure that is given.", "Without a U, the gap in r²SCAN of a compound with moments on an open d shell can be several times too narrow."]}, "run_times": {"this_property": ["HSE06 single point with band energies (28 atoms, 15 k-points, bands at 5 k-points, spin-polarised): 1.9 min on 16 vCPUs (AMD EPYC).", "r²SCAN single point with independent-particle optics (28 atoms, 64 k-points, 251 bands, k·p interpolation between the k-points, spin-polarised): 2.8 min on 16 vCPUs (AMD EPYC).", "r²SCAN single point with independent-particle optics (28 atoms, 64 k-points, 1 k-point for the optics, 54 empty bands, spin-polarised): 1.7 min on 16 vCPUs (AMD EPYC).", "Together these used 1.7 vCPU-hours."]}}